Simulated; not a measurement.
{"formula": "Zr4AlGe", "space_group": "I422", "property": "optical response and colour of a metal", "method": {"name": "r²SCAN", "program": "dft", "known_error": "In our tests on 21 metals, its reflectance near 633 nm missed the measured one by 4 percentage points in the median, but by 19 to 28 in copper, TiN and AuAl₂, and in an earlier test by 38 in VN."}, "notes": ["The spectrum is that of independent particles, without local fields or spin–orbit coupling. The free electrons' damping isn't calculated, but taken as 0.1 eV. The transitions between bands are smeared by 0.1 eV, and their lifetimes, which would smooth peaks and dips, are left out.", "A reflectance is a flat surface's at normal incidence, and the colour is that of its mirror reflection in daylight. They and ε are means over polarisations. The film is free-standing and has that mean ε, and the sunlight is AM1.5G. The sphere is far smaller than the wavelength, and a value for a range is a mean over photon energy.", "The lowest plasmon is taken as the first energy at which ε₁ rises through zero with an ε₂ under 2, or under 5 if that zero is sharp. The strongest peak of energy loss can lie far higher. Over 8 eV ε₁ often grazes zero, so the plasmon can be many eV wide, and another zero could have counted. Its energy hasn't been tested against measurement."], "structure": {"cell": {"a": 6.74, "c": 5.404}, "sites": [["Zr", "8j", 0.1538, 0.6538, 0.25], ["Al", "2a", 0, 0, 0], ["Ge", "2b", 0, 0, 0.5]], "relaxed_in": "r²SCAN", "starting_structure": "a calculated one, made by putting other elements into a structure from the Materials Project or the Crystallography Open Database and relaxing it with the learned potential PET-OMat"}, "values": {"unscreened_plasma_energy_of_free_electrons_eV": 3.18, "least_unscreened_plasma_energy_over_polarisations_eV": 3.09, "polarisation_of_plasmon_and_onset": "none, as they are those of the mean ε", "lowest_plasmon_eV": 16.69, "interband_onset_eV": null, "reflectance_percent": {"450 nm": 50, "550 nm": 49, "633 nm": 51, "650 nm": 51}, "permittivity_at_633_nm": {"ε1": 2.1, "ε2": 18}, "interband_ε2": {"0.5 eV": 76, "0.75 eV": 42, "1 eV": 33, "1.25 eV": 22, "1.5 eV": 18, "2 eV": 17, "3 eV": 13, "5 eV": 9.5}, "colour_CIELAB": {"L*": 76, "a*": 1, "b*": -1, "C*": 1}, "sunlight_absorbed_by_an_opaque_piece_percent": 45, "daylight_through_a_10_nm_film_percent": 26, "width_of_hyperbolic_range_eV": 0.0, "absorption_of_a_small_sphere_in_water_um2_per_um3": {"400 to 700 nm": 16, "700 to 1350 nm": 5.8}, "mean_interband_ε2_from_800_to_2500_nm": 34}, "ground_state": {"method": "r²SCAN", "program": "dft", "energy_above_hull_meV_per_atom": 3, "magnetic_order": "none"}, "notes_on_the_results": {"notes": ["The free electrons' plasma energy is 3.18 eV (3.1 across c and 3.3 along c). The mean ε₁ first rises through zero at 1.47 eV, but with an ε₂ of 19 that is too damped to count as a plasmon. The lowest zero that is sharp, or has little loss, is the plasmon at 16.69 eV.", "Up to 8 eV, the mean ε₂ of the transitions between bands has a local peak of 12 at 5.4 eV. It is already over 1 at 0.3 eV, the lowest energy that is looked at, so no onset is given. A clear window, in which it stays under 1 just above the plasmon, is looked for only where the plasmon lies under 5 eV.", "At 633 nm, by axis, ε is 5.0 + 19i across c and −3.5 + 15i along c. Depending on the polarisation, it reflects 50% across c and 54% along c, a contrast of 4 points.", "The absorption of a small sphere of it in water has no strong, clear peak between 0.5 and 5 eV, but rises to 38 μm² per μm³ by 5 eV. The sphere's plasmon needs ε₁ near −3.5 and a small ε₂.", "From 0.81 eV to 2.28 eV, ε₁ is negative for one polarisation and positive for another, and that is the widest of several such stretches. But to count as hyperbolic it has to be larger in size than ε₂ in both, and no such range is 0.05 eV wide. Within that stretch it comes nearest at 1.59 eV, where ε is 6.2 + 20i across c and −4.7 + 15i along c."]}, "run_times": {"this_property": ["r²SCAN single point with independent-particle optics (6 atoms, 8×8×8 k-mesh, 89 bands, k·p interpolation between the k-points): 42 s on 4 vCPUs (AMD EPYC)."]}}